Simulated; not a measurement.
{"formula": "Cu2MgSiSe4", "space_group": "Pmn2_1", "property": "point defect", "of": {"defect": "Si on Mg's site"}, "method": {"name": "r²SCAN supercell at one k-point, searched from several starting structures in PBEsol, corrected for its size, and set against HSE06's band edges, with the energies of the states that are stable or nearly so from a larger supercell of 160 atoms", "program": "VASP 6.6.1, with our DFT code for the band edges and the permittivity, and pydefect 0.10.1 for the correction", "known_error": "This sort of defect wasn't checked systematically, but donors' levels deeper than 0.1 eV were 0.4 eV from measured ones on average, and anion vacancies' 0.6 eV; formation energies were 0.5 eV off for Schottky and Frenkel pairs, nearly all in halides, and a like calculation of neutral oxygen vacancies was 0.8 eV off; those tests had no larger supercell."}, "notes": ["Charges from +2 to −2 were calculated, in a supercell of 64 atoms whose images lie 12.3 Å apart. There, at one mean-value k-point, away from Γ, VASP relaxed 24 defect structures with PBEsol, and then, with r²SCAN, the best at each charge that the defect held. A relaxation stops, often at its first step in the second functional, once it is predicted to gain under 4 meV more in the first or 8 meV in the second, and that gain is counted. One that runs out of steps may have up to 50 meV left. The size correction (after Kumagai and Oba) uses a static permittivity of 8.8 to 9.3 by axis.", "The remaining notes are on the crystal's structure and ground state.", "r²SCAN puts Cu's and Ag's filled d levels too high, so such a compound's gap is typically 0.6 to 1.1 eV too narrow, and can close."], "caution": "Some of these results are doubtful; see the notes after them.", "values": {"host_band_gap_eV": 2.1, "stable_charges": [2, 1, 0, -1], "transition_levels": [{"charges": "+2/+1", "above_valence_band_eV": 0.61, "below_conduction_band_eV": 1.49}, {"charges": "+1/0", "above_valence_band_eV": 0.8, "below_conduction_band_eV": 1.3}, {"charges": "0/-1", "above_valence_band_eV": 1.83, "below_conduction_band_eV": 0.27}], "formation_energy_with_fermi_level_at_valence_band_top_eV": {"+2": 0.58, "+1": 1.18, "0": 1.99, "-1": 3.82, "-2": 6.11}, "formation_energy_with_fermi_level_in_mid_gap_eV": 1.99, "growth_for_these_energies": {"favours_the_defect": "most", "chemical_potentials_from_elements_at_0_K_eV": {"Si": -0.4, "Mg": -2.36}, "in_equilibrium_with": ["the phases into which the crystal would decompose, in its place", "elemental Cu", "solid Cu₃SiSe₄ from OQMD", "solid Mg₂SiSe₄ from the Materials Project", "solid Cu₄Si from our own calculations"]}, "opposite_growth": {"chemical_potentials_from_elements_at_0_K_eV": {"Si": -0.53, "Mg": -2.36}, "in_equilibrium_with": ["the phases into which the crystal would decompose, in its place", "elemental Cu", "solid Cu₃SiSe₄ from OQMD", "solid Mg₂SiSe₄ from the Materials Project", "solid MgSe from the Materials Project"], "adds_to_formation_energy_eV": 0.12}, "unpaired_electrons": {"+2": 0, "+1": 1, "0": 0, "-1": 1}, "capture_of_a_carrier": {"charge_before": 1, "captures": "electron", "zero_phonon_line_eV": 1.3, "relaxation_energy_eV": 0.38, "mean_phonon_energy_meV": 25, "huang_rhys_factor": 15.5, "classical_barrier_to_nonradiative_capture_eV": 0.55, "emission_peak_if_radiative_eV": 0.92, "emission_width_at_300_K_eV": 0.34}}, "structure": {"cell": {"a": 7.955, "b": 6.782, "c": 6.514}, "sites": [["Cu", "4b", 0.2474, 0.177, 0], ["Mg", "2a", 0, 0.3461, 0.4889], ["Si", "2a", 0, 0.6764, 0.9913], ["Se", "2a", 0, 0.3533, 0.8868], ["Se", "2a", 0, 0.6967, 0.344], ["Se", "4b", 0.2315, 0.8409, 0.8678]], "relaxed_in": "r²SCAN", "starting_structure": "a measured one from the Crystallography Open Database"}, "ground_state": {"method": "r²SCAN", "program": "our DFT code", "energy_above_hull_meV_per_atom": 14, "magnetic_order": "none"}, "notes_on_the_results": {"notes": ["Aligned by the mean electrostatic potential, HSE06's valence-band top lies 0.65 eV below r²SCAN's, and its conduction-band bottom 0.11 eV above r²SCAN's, whose gap is 1.34 eV with the supercell's settings. Unless it is said below, a deep level stays put while those edges move, so its depth changes by that edge's shift.", "With r²SCAN, VASP also relaxed the states that are stable or nearly so in a larger supercell, of 160 atoms whose images lie 15.9 Å apart, and corrected them likewise. That changed their energies by 0.00 eV at +2, +0.03 eV at +1, +0.06 eV at 0, +0.07 eV at −1 and +0.31 eV at −2. The results include those changes, while the structures, the relaxation that follows a capture and any other state's energy are the first cell's. Counting from the valence-band top, the first cell alone gave (+2/+1) at 0.58 eV; (+1/0) at 0.76 eV; (0/−1) at 1.82 eV; (−1/−2) at 2.06 eV.", "At a charge of +2, it has 4 Se at 2.35 to 2.41 Å, where Mg had 4 Se at 2.56 to 2.61 Å. At a charge of +1, with one unpaired electron and 57% of the atoms' spin on one Si and two Se, it has 4 Se at 2.43 to 2.53 Å, where Mg had 4 Se at 2.56 to 2.61 Å. At a charge of 0, it has 4 Se at 2.55 to 2.65 Å, where Mg had 4 Se at 2.56 to 2.61 Å, and lies 0.3 Å off the site. At a charge of −1, with one unpaired electron and 39% of the atoms' spin on one Si, it has 1 Cu at 2.29 Å and 2 Se at 2.50 to 2.53 Å, where Mg had 4 Se at 2.56 to 2.61 Å (of which 2 Se are now 3.07 to 3.24 Å away), and lies 0.6 Å off the site, and one Cu atom has moved 1.1 Å towards the defect's site.", "At a charge of −2 it or the atoms near it can rearrange, but the best such structure that was found misses being stable by 0.19 eV where it comes nearest: it has 1 Cu at 2.25 Å and 3 Se at 2.44 to 2.52 Å, where Mg had 4 Se at 2.56 to 2.61 Å (of which 1 Se is now 3.35 Å away), and lies 0.6 Å off the site, and one Cu atom has moved 1.2 Å towards the defect's site.", "These energies put the crystal 14 meV per atom above its competing phases of other formulas, which is within the functional's error, so it is taken as level with them, which narrows the chemical potentials' range or fixes them.", "At a charge of +1 the defect can capture an electron from the conduction-band bottom, which frees 1.30 eV. The atoms then move, by 3.9 amu^½ Å in mass-weighted distance, and give 0.38 eV to phonons, so the emission peaks at 0.92 eV. Of that relaxation, 0.04 eV is the correction for the cell's size, mostly for the ions' polarisation beyond it. The motion and its forces are only those within the cell. By the forces that set off that motion, the phonons' mean energy is 25 meV, and so the Huang–Rhys factor is 15. That makes the band 0.23 eV wide at half its height in the cold, and 0.34 eV at 300 K. The two states' parabolas cross 0.55 eV up, which is the classical barrier to capture without light. Any error in HSE06's gap passes into these energies. Stiff modes rule the phonons' mean energy, so the Huang–Rhys factor is a lower bound. In our tests in GaN, this method's emission peaks were 0.15 to 0.9 eV too low.", "The level (+2/+1) lies inside r²SCAN's own valence band, and would leave the gap if it moved with that edge to HSE06's. The charge +1 is stable by only 0.10 eV, which is within this method's error, so it may not be stable at all. Only the nearest neighbours are listed, so longer bonds may be left out."]}, "run_times": {"this_property": ["Our DFT code, r²SCAN single point (16 atoms, 36 k-points): 23 s on 4 vCPUs (AMD EPYC).", "Our DFT code, HSE06 single point with band energies (16 atoms, 54 k-points, bands at 5 k-points): 5.0 min on 16 vCPUs (AMD EPYC).", "Our DFT code, r²SCAN single point with band energies (16 atoms, 54 k-points, bands at 4 k-points): 20 s on 4 vCPUs (AMD EPYC).", "Our DFT code, r²SCAN DFPT Γ-point phonons, permittivity and Born charges with their ground state (16 atoms, 72 k-points, further k-points of its own for the field's response): 10 min on 4 vCPUs (Intel Xeon 6975P-C).", "pydefect, finite-size charge corrections, 25 runs: 2 to 4 s each on 4 vCPUs (AMD EPYC), summing to 71 s.", "Its runs, timed or not, include those on the perfect crystal, and any on an element, but not those behind its hull of competing phases."]}}